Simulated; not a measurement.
{"formula": "K2MgU2Te6", "space_group": "C2/m", "property": "orbital make-up of the electronic states", "method": {"name": "r²SCAN+rVV10, with Löwdin's projections of the states", "program": "our DFT code", "known_error": "In our tests on 61 crystals, our DFT code and VASP agreed within 0.05 eV on a centre and 1 point on a share nine times in ten, but another choice of orbitals often changes a share by 10 to 60% of itself, and typically moves a centre by 0.1 eV, or by 0.3 for an early metal's d and 0.7 for a metal's p."}, "notes": ["Our DFT code projects the states on free atoms' orbitals, made orthogonal by Löwdin's method, and our own script averages over energy, so counts and shares are approximate.", "A shell's centre is the mean energy of the middle 80% of its filled states, over all its element's atoms, and its marks are the means around their 10% and 90% points. Its count includes its share of the bonds, so a formally empty shell has one too.", "Energies are from the Fermi level, and states are counted down to −12 eV, or −17 for K 3p, U 6d, Te 5s and Te 5p. A shell may have gaps between its marks, so its centre is a mean and needn't be a level. Weight in a distant band can pull a mark far out, and the centre too.", "In reality the 5f states of U are much changed by spin–orbit coupling and by correlation, which are left out, so their figures are only a rough guide.", "Densities of states are of both spins, and are converged to about 5%, except beside narrow peaks and in dips. Those at the Fermi level are averaged over about 0.1 eV, so beside a steep edge they take in its tail.", "The empty d shell of K isn't projected on, though those of Ca, Sr and Ba are. So the other atoms' figures take in part of that weight, and can read up to about a fifth higher than they would beside one of those three.", "The rest of the states lies in shells that aren't named, such as most elements' outer s, or in no orbital, as between the atoms. Most metals' empty p shells aren't projected on, so their neighbours' counts and shares take in part of that weight.", "The d shell of U is wide enough to take in part of the neighbours' states, so its weight in the filled states and at the Fermi level can be too high.", "These states are calculated without spin–orbit coupling, which would split Te 5p.", "The remaining notes are on the crystal's structure and ground state.", "A partly filled 5f shell has several states in r²SCAN, and a calculation can end in one that is up to 0.1 eV per atom above the lowest, with another gap and another ranking of the magnetic orders.", "The ground state's moments on uranium are the spins alone, without the orbital moments that spin–orbit coupling brings. The real moments on uranium, and their order, may be quite different, or they may vanish.", "DFT can miss strong correlation in the 5f bands of uranium, so the real states at the Fermi level may be quite different.", "r²SCAN+rVV10 can give a metal moments that are too large, or that the real one lacks, and can choose the wrong order."], "caution": "The crystal's structure or ground state is in some doubt; see the notes after the results.", "values": {"filled_shells": {"K 3p": {"electrons_per_atom": 6.0, "centre_eV": -14.31, "lower_mark_eV": -14.4, "upper_mark_eV": -14.3}, "U 6d": {"electrons_per_atom": 2.4, "centre_eV": null, "lower_mark_eV": null, "upper_mark_eV": -1.5}, "U 5f": {"electrons_per_atom": 2.9, "centre_eV": -0.82, "lower_mark_eV": -1.9, "upper_mark_eV": -0.2}, "Te 5s": {"electrons_per_atom": 1.7, "centre_eV": -10.56, "lower_mark_eV": -11.0, "upper_mark_eV": -9.6}, "Te 5p": {"electrons_per_atom": 4.6, "centre_eV": -2.14, "lower_mark_eV": -3.4, "upper_mark_eV": -1.2}}, "states_at_the_fermi_level_per_eV_per_atom": 0.15, "mean_states_per_eV_per_atom_in_ranges_from_the_fermi_level": {"−1.5 to 0 eV": 0.78, "−0.3 to 0 eV": 0.36, "0 to 0.3 eV": 0.23, "0 to 1.5 eV": 0.56}, "shares_at_the_fermi_level_percent": {"U 5f": 78, "Te 5p": 14, "U 6d": 5, "Te 5s": 1, "the rest": 2}, "states_at_the_fermi_level_per_eV_per_atom_of_its_element": {"U 6d": 0.045, "U 5f": 0.65, "Te 5s": 0.003, "Te 5p": 0.041}}, "structure": {"cell": {"a": 7.562, "b": 13.107, "c": 8.629, "beta": 107.1}, "sites": [["K", "4g", 0, 0.1678, 0], ["Mg", "2c", 0, 0, 0.5], ["U", "4h", 0, 0.3325, 0.5], ["Te", "4i", 0.2646, 0, 0.2902], ["Te", "8j", 0.2366, 0.1634, 0.708]], "relaxed_in": "r²SCAN+rVV10", "starting_structure": "a calculated one from the Alexandria database"}, "ground_state": {"method": "r²SCAN+rVV10", "program": "our DFT code", "energy_above_hull_meV_per_atom": 44, "magnetic_order": "ferromagnetic", "kind_of_order_is_decided_in_this_method": false}, "notes_on_the_results": {"notes": ["Part of U 6d lies far down, among the s bands, which pull its lower mark down to −10.6 eV, and can pull its centre too, which comes out at −3.47 eV, so neither is given as a value.", "Within 1.5 eV of the Fermi level the density of states, per eV and atom and averaged over about 0.1 eV, is highest (1.65) at the upper end of that range. Within 1.5 eV of the Fermi level it is lowest (0.15) at the Fermi level.", "The remaining notes are on the crystal's structure and ground state.", "The magnetic order is undecided, since the states that were compared may fill their orbitals differently.", "The ground state's bands, in r²SCAN+rVV10, touch or overlap only slightly, and that functional can close a real gap.", "Spin–orbit coupling takes the ground state's density of states at the Fermi level from 0.15 to 0.20 per eV per atom."]}, "run_times": {"this_property": ["Our DFT code, r²SCAN+rVV10 single point with density of states (11 atoms, 100 k-points, 968-point k-mesh for the density of states, spin-polarised): 5.3 min on 16 vCPUs (Intel Xeon)."]}}